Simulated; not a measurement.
{"formula": "CaNb2O6", "space_group": "Pbcn", "property": "the gap in a hybrid whose exact exchange follows the crystal's screening at every distance", "method": {"name": "a range-separated dielectric-dependent hybrid, starting from the crystal as relaxed in r²SCAN", "program": "dft", "run_in": "DD-RSH-CAM with spin–orbit coupling", "in_general": "DD-RSH-CAM (Chen et al., 2018, Phys. Rev. Materials 2, 073803) has full exact exchange at short range, and at long range a share 1/ε∞, by r²SCAN. Elements beyond Ni bring spin–orbit coupling, except beside some lanthanides. Zero-point motion is omitted. On 37 semiconductors without O or Cu, at measured cells, its mean error was 0.16 eV, and plain HSE06's 0.22. Many oxides' gaps are 0.5 to 1 eV too wide. The DFT code gives the permittivity, the screening and the levels. Our own scripts fit the range, and find the band edges, taking levels between the k-mesh's points from a like hybrid of shorter range.", "caveats": ["Where a band edge is made of d levels whose shell isn't full, DD-RSH-CAM's gap can be far too wide: by 1 to 3 eV in the monoxides from MnO to NiO (Liu et al., 2020, J. Phys.: Condens. Matter 32, 015502). In our tests it is 0.7 eV too wide in TiO₂, whose shell is empty, and in LiCoO₂, whose cobalt has no moment, it is 6.5 eV where HSE06 gives 4.2."]}, "notes": ["The DFT code calculated the crystal as relaxed in r²SCAN, with no atom moved, and made its orbitals self-consistent in the dielectric-dependent hybrid DD-RSH-CAM. Here its share of exact exchange falls from 100% at short range to 22.9% at long range, and the rest is PBE's. The share is half way down when two electrons are 0.34 Å apart.", "Where a band edge is made of d levels whose shell isn't full, DD-RSH-CAM's gap can be far too wide: by 1 to 3 eV in the monoxides from MnO to NiO (Liu et al., 2020, J. Phys.: Condens. Matter 32, 015502). In our tests it is 0.7 eV too wide in TiO₂, whose shell is empty, and in LiCoO₂, whose cobalt has no moment, it is 6.5 eV where HSE06 gives 4.2."], "values": {"band_gap_by_DD-RSH-CAM_in_eV": 6.58, "excess_of_the_least_direct_gap_over_the_band_gap_by_DD-RSH-CAM_in_eV": 0.06, "electronic_permittivity_by_r²SCAN": 4.37, "inverse_range_of_the_screening_in_Å⁻¹": 1.41}, "structure": {"cell": {"a": 15.001, "b": 5.784, "c": 5.218}, "sites": [["Ca", "4c", 0, 0.2221, 0.25], ["Nb", "8d", 0.1651, 0.3138, 0.7009], ["O", "8d", 0.0884, 0.0986, 0.5954], ["O", "8d", 0.0997, 0.4304, 0.9916], ["O", "8d", 0.243, 0.3599, 0.3766]], "relaxed_in": "r²SCAN", "starting_structure": "a measured one from the Crystallography Open Database"}, "notes_on_the_results": {"notes": ["The share at long range is the inverse of the electronic permittivity, which by perturbation theory in r²SCAN is 4.37, the mean of the principal values 4.19, 4.22 and 4.70.", "The inverse range, μ = 1.41 Å⁻¹, is fitted to the screening, as calculated at 1884 wavevectors in the random-phase approximation on r²SCAN's bands.", "Band gap in DD-RSH-CAM, with spin–orbit coupling: 6.58 eV, indirect, from a point near k = (0, 0, 0.32) to Γ. The least direct gap is 6.64 eV, at Γ. Without the coupling the band gap is the same. Here k is in the reciprocal axes of the conventional cell."]}, "run_times": {"this_calculation": ["r²SCAN DFPT permittivity and Born charges with their ground state (36 atoms, 24 k-points, 96-point k-mesh for the field's response in a reduced basis): 5.3 min on 16 vCPUs (AMD EPYC).", "RPA@r²SCAN dielectric matrix at one q-point with its ground state (36 atoms, 2 k-points, 1,889 empty bands, 150 eV screening cutoff): 70 s on 16 vCPUs (AMD EPYC).", "DD-RSH-CAM single point (36 atoms, 12 k-points): 75 s on 16 vCPUs (AMD EPYC).", "DD-RSH-CAM's screened stand-in single point with band energies (36 atoms, 12 k-points, bands at 7 k-points): 3.2 min on 16 vCPUs (AMD EPYC).", "r²SCAN+SOC single point with band energies (36 atoms, 18 k-points, with a search for the band edges over many further k-points): 26 min on 16 vCPUs (AMD EPYC).", "DD-RSH-CAM+SOC single point (36 atoms, 12 k-points): 9.1 min on 32 vCPUs (AMD EPYC).", "DD-RSH-CAM's screened stand-in+SOC single point with band energies (36 atoms, 12 k-points, bands at 1 k-point): 18 min on 8 vCPUs (AMD EPYC).", "Together these used 17 vCPU-hours."]}}